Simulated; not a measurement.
{"formula": "GeSe2", "space_group": "I-42d", "property": "a dopant's or impurity's charge states, levels and formation energy", "of": {"defect": "Sr on Ge's site"}, "series": ["Guests on Ge's site in GeSe2 (I-42d)", "Sr on Ge's site in different crystals"], "results": {"r²SCAN+rVV10": {"method": {"name": "r²SCAN+rVV10 supercell at one k-point, searched from several starting structures in PBEsol, corrected for its size, and set against HSE06's band edges, with the energies of the states that are stable or nearly so from a larger supercell of 96 atoms", "program": "VASP 6.6.1 for the supercells and the alignment of the band edges, and our DFT code for the host's permittivities, gap in HSE06 and competing phases, with our own scripts for the search, the relaxations and the size correction", "known_error": "As it's run here, against 16 measured levels of s and p elements on a site (12 in Si or Ge), this method was 0.09 eV off on average, or 7% of the gap (34% at worst), where guessing mid-gap is 31% off. That passed our mark. It gave no value for 2 more. The tests of the method as it's run here weren't blind: the calculation, and our rules for which values count, were refined after results on those cases had been seen, though nothing was fitted to them. Formation energies were checked only for 8 interstitial 3d metals in Si, and were 0.43 eV (16%) from measured ones on average, and mostly too low.", "formation_energies": "They are VASP's, all lowered by 0.03 eV, which is our DFT code's difference from it on single points at a charge of 0, each with its own elements. That is because VASP's PAW files here are lighter."}, "values": {"host_band_gap_in_HSE06_eV": 2.38, "stable_charges": [2, 1, 0, -2], "transition_levels": [{"charges": "+2/+1", "above_valence_band_eV": 0.35, "below_conduction_band_eV": 2.03}, {"charges": "+1/0", "above_valence_band_eV": 0.48, "below_conduction_band_eV": 1.89}, {"charges": "0/-2", "above_valence_band_eV": 1.28, "below_conduction_band_eV": 1.09}], "formation_energy_with_fermi_level_at_valence_band_top_eV": {"+4": 1.91, "+3": 1.82, "+2": 1.71, "+1": 2.06, "0": 2.54, "-2": 5.1}, "formation_energy_with_fermi_level_in_mid_gap_eV": 2.54, "growth_for_these_energies": {"favours_the_defect": "most", "chemical_potentials_from_elements_at_0_K_eV": {"Sr": -4.87, "Ge": -0.9}, "in_equilibrium_with": ["elemental Se", "solid Sr₂GeSe₅ (structure by analogy)"]}, "unpaired_electrons": {"+2": 0, "+1": 1, "0": 0, "-2": 0}}, "bader_charges": {"method": "Bader's partition of r²SCAN+rVV10's density in our DFT code, on VASP's structures and spins, in units of e. They are usually much smaller than formal charges.", "by_the_cell's_charge": {"+2": {"guest": 1.51, "atom_that_it_replaces": 1.01, "nearest_neighbours": [{"element": "Ge", "count": 1, "mean_charge": 0.99, "in_the_perfect_crystal": 1.01}, {"element": "Se", "count": 6, "mean_charge": -0.47, "in_the_perfect_crystal": -0.5}]}, "+1": {"guest": 1.51, "atom_that_it_replaces": 1.01, "nearest_neighbours": [{"element": "Se", "count": 6, "mean_charge": -0.57, "in_the_perfect_crystal": -0.5}]}, "0": {"guest": 1.5, "atom_that_it_replaces": 1.01, "nearest_neighbours": [{"element": "Se", "count": 6, "mean_charge": -0.62, "in_the_perfect_crystal": -0.5}]}, "−2": {"guest": 1.48, "atom_that_it_replaces": 1.01, "nearest_neighbours": [{"element": "Se", "count": 4, "mean_charge": -0.78, "in_the_perfect_crystal": -0.5}]}}}, "second_code": {"method": "Our DFT code repeated the stable states in r²SCAN+rVV10 as single points on VASP's structures and spins, with its own PAW files and its own energies of the elements. It then searched each for a lower electronic state, with the spin free and the atoms held. The structures, the band edges, any change in a larger supercell and any hydrogen-like estimate are taken from the first calculation, so those aren't checked.", "levels_above_valence_band": {"(+2/+1)": {"VASP_eV": 0.35, "dft_eV": 0.35, "difference_as_percent_of_the_gap": 0.1}, "(+1/0)": {"VASP_eV": 0.48, "dft_eV": 0.48, "difference_as_percent_of_the_gap": -0.3}, "(0/−2)": {"VASP_eV": 1.28, "dft_eV": 1.28, "difference_as_percent_of_the_gap": 0.0}}, "formation_energy_from_the_elements_in_mid_gap": {"VASP_eV": -1.4, "dft_eV": -1.42, "difference_as_percent": -1.9}, "search_by_charge": {"+2": "It found no state more than 0.05 eV lower.", "+1": "It found no state more than 0.05 eV lower.", "0": "It found no state more than 0.05 eV lower.", "−2": "It found no state more than 0.05 eV lower."}}, "g0w0": {"method": "Our DFT code ran G₀W₀ from r²SCAN, without spin–orbit coupling, on the host's own cell, with a k-mesh of 4×4×4, and on the defect's closed shells, with the supercell's 48 sites and one k-point. A closed shell's quasiparticle gives the level with the atoms held, and our own code corrects that for the cell's size, taking its charge as a point. VASP's energy of the relaxation that follows is added where an electron leaves, and subtracted where one arrives. A level that takes several electrons at once is the mean of its steps. These levels weren't converged in the cell's size or checked against measurements, and a d or f level can depend strongly on the functional from which G₀W₀ starts.", "host's_gap_eV": 2.7, "levels": {"(+2/+1)": {"r²SCAN+rVV10's_level_as_percent_of_HSE06's_gap": 15, "G₀W₀'s_level_above_its_valence_band_eV": 0.5, "as_percent_of_its_gap": 19, "steps": [{"from_charge": 2, "to_charge": 1, "G₀W₀'s_level_with_the_atoms_held_eV": 1.63, "r²SCAN+rVV10's_relaxation_energy_eV": 1.26, "change_in_a_larger_supercell_eV": 0.13}]}, "(+1/0)": {"r²SCAN+rVV10's_level_as_percent_of_HSE06's_gap": 20, "G₀W₀'s_level_above_its_valence_band_eV": 0.57, "steps": [{"from_charge": 0, "to_charge": 1, "G₀W₀'s_level_with_the_atoms_held_eV": 0.29, "r²SCAN+rVV10's_relaxation_energy_eV": 0.17, "change_in_a_larger_supercell_eV": 0.1}]}, "(0/−2)": {"r²SCAN+rVV10's_level_as_percent_of_HSE06's_gap": 54, "G₀W₀'s_level_above_its_valence_band_eV": 1.49, "as_percent_of_its_gap": 55, "steps": [{"from_charge": 0, "to_charge": -1, "G₀W₀'s_level_with_the_atoms_held_eV": 2.76, "r²SCAN+rVV10's_relaxation_energy_eV": 0.82, "change_in_a_larger_supercell_eV": -0.13}, {"from_charge": -2, "to_charge": -1, "G₀W₀'s_level_with_the_atoms_held_eV": 0.88, "r²SCAN+rVV10's_relaxation_energy_eV": 0.31, "doubt": "Relaxed from its copy nearest the initial structure, the final state lies 0.06 eV higher in this supercell, so the relaxation energy is unsure by at least that difference.", "change_in_a_larger_supercell_eV": -0.02}]}}}}, "HSE06": {"method": {"name": "HSE06 supercell at one k-point, with the atoms relaxed from where r²SCAN+rVV10 left them after a search in PBEsol, and corrected for its size, with r²SCAN+rVV10's changes of energy in a larger supercell of 96 atoms", "program": "Our DFT code, after the semilocal runs in VASP 6.6.1, with our own scripts for the search, the relaxations and the size correction", "known_error": "As it's run here, against 18 measured levels of s and p elements on a site (13 in Si or Ge), this method was 0.08 eV off on average, or 9% of the gap (36% at worst), and mostly too high, where guessing mid-gap is 32% off. That passed our mark. The tests of the method as it's run here weren't blind: the calculation, and our rules for which values count, were refined after results on those cases had been seen, though nothing was fitted to them."}, "values": {"host_band_gap_eV": 2.45, "stable_charges": [2, 0, -2], "further_charges_may_be_stable": true, "transition_levels": [{"charges": "+2/0", "above_valence_band_eV": 0.49, "below_conduction_band_eV": 1.96}, {"charges": "0/-2", "above_valence_band_eV": 1.42, "below_conduction_band_eV": 1.02}]}}, "DD-RSH-CAM": {"method": {"name": "DD-RSH-CAM supercell at one k-point, with the atoms relaxed from where r²SCAN+rVV10 left them after a search in PBEsol, and corrected for its size, with r²SCAN+rVV10's changes of energy in a larger supercell of 96 atoms", "program": "Our DFT code, after the semilocal runs in VASP 6.6.1, with our own scripts for the search, the relaxations and the size correction", "known_error": "As it's run here, against 16 measured levels of s and p elements on a site (13 in Si or Ge), this method was 0.10 eV off on average, or 10% of the gap (42% at worst), and mostly too high, where guessing mid-gap is 31% off. That passed our mark. It gave no value for 2 more. The tests of the method as it's run here weren't blind: the calculation, and our rules for which values count, were refined after results on those cases had been seen, though nothing was fitted to them."}, "values": {"host_band_gap_eV": 2.85, "stable_charges": [4, 2, 0, -2], "further_charges_may_be_stable": true, "transition_levels": [{"charges": "+4/+2", "above_valence_band_eV": 0.14, "below_conduction_band_eV": 2.71}, {"charges": "+2/0", "above_valence_band_eV": 0.67, "below_conduction_band_eV": 2.18}, {"charges": "0/-2", "above_valence_band_eV": 1.63, "below_conduction_band_eV": 1.22}]}}}, "formation_energy_from_the_elements_in_mid_gap": {"about": "The guest comes from its element at 0 K, and any atom that it replaces returns to its own, so no compound limits their chemical potentials. The Fermi level is in the middle of HSE06's gap, and each method has its own lowest charge there. The elements have r²SCAN's structures and magnetic orders in each method, but for weak moments and moves worth under 0.05 eV, and any change that r²SCAN found in a larger supercell is added in each. Unless it's noted otherwise, the r²SCAN and rev-vdW-DF2 values are VASP's, shifted by our DFT code's difference from it on single points in r²SCAN. The HSE06 value comes from the same code and supercells as its levels, with no dispersion forces. The rev-vdW-DF2 value comes from single points in VASP on r²SCAN's structures and spins, at each charge within 0.5 eV of the lowest in r²SCAN. HSE06's and rev-vdW-DF2's formation energies haven't been checked against measurements.", "r²SCAN+rVV10": {"program": "VASP, shifted towards our DFT code", "charge": 0, "energy_eV": -1.42}, "HSE06": {"program": "our DFT code", "charge": 0, "energy_eV": -1.22, "by_charge_with_fermi_level_at_valence_band_top_eV": {"+2": -2.19, "0": -1.22, "−2": 1.63}}, "rev-vdW-DF2": {"program": "VASP, shifted towards our DFT code", "charge": 0, "energy_eV": -1.36}, "agreement": {"on_the_sign": "they agree", "spread_eV": 0.2, "spread_as_percent_of_the_mean_size": 15}}, "explaining_quantities": {"about": "These are for the first supercell, and the charges that came out stable, except those whose energy is only an estimate. Each functional relaxes from the last one's structure, and stops once it's predicted to gain under 8 meV more (16 in r²SCAN, after its first step), so distances may be a few hundredths of an Å off its own minimum, or still the last one's. One k-point can split bonds that should be equal, by as much as 6% for a soft centre in a narrow gap, and so a splitting of that size doesn't show a real distortion. A guest's move off its site may be false too. Orbitals are Kohn–Sham ones at the supercell's one k-point, which misses the band edges, and count from that functional's own valence-band top with no correction for the cell's charge, so they aren't transition levels. The nearest atoms needn't all be bonded.", "host_band_edges_on_r²SCAN+rVV10's_structure_with_the_mean_potentials_aligned": {"r²SCAN+rVV10": {"valence_band_top_eV": 0.0, "conduction_band_bottom_eV": 1.8}, "HSE06": {"conduction_band_bottom_eV": 2.09}}, "host_static_permittivity_in_r²SCAN_principal_values": [9.4, 9.4, 10.5], "r²SCAN+rVV10": {"moments_and_shares": "within VASP's atomic spheres", "nearest_atoms_of_the_replaced_atom_Å": {"Se": [2.37, 2.37, 2.37, 2.37]}, "by_charge": {"+2": {"nearest_atoms_Å": {"Se": [2.91, 2.95, 3.02, 3.12, 3.14, 3.24], "Ge": [3.47, 3.63]}, "guest_off_its_site_Å": 2.1, "largest_move_of_a_host_atom_Å": 1.33, "the_cell's_moment_μB": 0, "highest_filled_orbital": {"eV": 0.27, "percent_on_the_guest": 1}, "lowest_empty_orbital": {"eV": 1.44, "percent_on_the_guest": 1}}, "+1": {"nearest_atoms_Å": {"Se": [2.87, 2.99, 3.03, 3.2, 3.22, 3.27]}, "guest_off_its_site_Å": 2.65, "largest_move_of_a_host_atom_Å": 1.02, "the_cell's_moment_μB": 1, "moment_on_the_guest_μB": 0.01, "highest_filled_orbital": {"eV": 0.12, "percent_on_the_guest": 1}, "lowest_empty_orbital": {"eV": 0.31, "percent_on_the_guest": 1}}, "0": {"nearest_atoms_Å": {"Se": [2.85, 2.99, 3.02, 3.13, 3.16, 3.4], "Ge": [3.52]}, "guest_off_its_site_Å": 2.56, "largest_move_of_a_host_atom_Å": 0.94, "the_cell's_moment_μB": 0, "highest_filled_orbital": {"eV": 0.22, "percent_on_the_guest": 1}, "lowest_empty_orbital": {"eV": 1.9, "percent_on_the_guest": 0}}, "-2": {"nearest_atoms_Å": {"Se": [2.93, 2.92, 2.93, 2.94]}, "guest_off_its_site_Å": 0.08, "largest_move_of_a_host_atom_Å": 0.66, "the_cell's_moment_μB": 0, "highest_filled_orbital": {"eV": 0.23, "percent_on_the_guest": 1}, "lowest_empty_orbital": {"eV": 2.07, "percent_on_the_guest": 0}}}}, "HSE06": {"moments_and_shares": "Hirshfeld's and Voronoi's, in our DFT code", "nearest_atoms_of_the_replaced_atom_Å": {"Se": [2.36, 2.36, 2.36, 2.36]}, "by_charge": {"+2": {"nearest_atoms_Å": {"Se": [2.88, 2.94, 3.05, 3.12, 3.15, 3.24], "Ge": [3.46]}, "guest_off_its_site_Å": 2.08, "largest_move_of_a_host_atom_Å": 1.36, "the_cell's_moment_μB": 0, "highest_filled_orbital": {"eV": 0.26, "percent_on_the_guest": 2}, "lowest_empty_orbital": {"eV": 2.17, "percent_on_the_guest": 1}}, "0": {"nearest_atoms_Å": {"Se": [2.86, 3.0, 3.04, 3.11, 3.12, 3.43], "Ge": [3.52]}, "guest_off_its_site_Å": 2.55, "largest_move_of_a_host_atom_Å": 0.96, "the_cell's_moment_μB": 0, "highest_filled_orbital": {"eV": 0.24, "percent_on_the_guest": 1}, "lowest_empty_orbital": {"eV": 2.57, "percent_on_the_guest": 0}}, "-2": {"nearest_atoms_Å": {"Se": [2.9, 2.9, 2.9, 2.9]}, "guest_off_its_site_Å": 0.07, "largest_move_of_a_host_atom_Å": 0.64, "the_cell's_moment_μB": 0, "highest_filled_orbital": {"eV": 0.22, "percent_on_the_guest": 2}, "lowest_empty_orbital": {"eV": 2.76, "percent_on_the_guest": 1}}}}, "DD-RSH-CAM": {"moments_and_shares": "Hirshfeld's and Voronoi's, in our DFT code", "nearest_atoms_of_the_replaced_atom_Å": {"Se": [2.36, 2.36, 2.36, 2.36]}, "by_charge": {"+4": {"nearest_atoms_Å": {"Se": [3.03, 3.12, 3.13, 3.19, 3.19, 3.25, 3.25], "Ge": [3.69]}, "guest_off_its_site_Å": 2.42, "largest_move_of_a_host_atom_Å": 1.93, "the_cell's_moment_μB": 0, "highest_filled_orbital": {"eV": -0.01, "percent_on_the_guest": 0}, "lowest_empty_orbital": {"eV": 2.27, "percent_on_the_guest": 1}}, "+2": {"nearest_atoms_Å": {"Se": [2.89, 2.96, 3.03, 3.11, 3.15, 3.23], "Ge": [3.47]}, "guest_off_its_site_Å": 2.07, "largest_move_of_a_host_atom_Å": 1.34, "the_cell's_moment_μB": 0, "highest_filled_orbital": {"eV": 0.3, "percent_on_the_guest": 2}, "lowest_empty_orbital": {"eV": 2.51, "percent_on_the_guest": 1}}, "0": {"nearest_atoms_Å": {"Se": [2.83, 2.99, 3.03, 3.1, 3.12, 3.43], "Ge": [3.52]}, "guest_off_its_site_Å": 2.54, "largest_move_of_a_host_atom_Å": 0.97, "the_cell's_moment_μB": 0, "highest_filled_orbital": {"eV": 0.27, "percent_on_the_guest": 1}, "lowest_empty_orbital": {"eV": 2.98, "percent_on_the_guest": 0}}, "-2": {"nearest_atoms_Å": {"Se": [2.9, 2.9, 2.9, 2.9]}, "guest_off_its_site_Å": 0.06, "largest_move_of_a_host_atom_Å": 0.63, "the_cell's_moment_μB": 0, "highest_filled_orbital": {"eV": 0.24, "percent_on_the_guest": 2}, "lowest_empty_orbital": {"eV": 3.19, "percent_on_the_guest": 1}}}}}, "structure": {"host": {"relaxed_in": "r²SCAN+rVV10", "relaxed_by": "our DFT code", "cell": {"a": 5.793, "c": 9.642}, "sites": [["Ge", "4a", 0, 0, 0], ["Se", "8d", 0.2477, 0.25, 0.125]], "starting_structure": "a calculated one from the Materials Project"}, "defect_in_r²SCAN+rVV10": {"supercell_vectors_Å": [[-11.586, 0.0, 0.0], [0.0, -11.586, 0.0], [-5.793, -5.793, 9.642]], "the_16_nearest_atoms_from_the_guest_by_charge_Å": {"+2": [["Se", -1.96, 2.02, 0.74], ["Se", -2.04, -0.67, -2.03], ["Se", 2.61, -1.43, 0.51], ["Se", -0.89, -0.43, 2.96], ["Se", 1.8, 1.86, -1.77], ["Se", 0.91, 1.15, 2.89], ["Ge", -3.36, 0.72, -0.49], ["Ge", 3.51, 0.46, -0.82], ["Se", 1.92, -3.05, -1.15], ["Se", -1.48, -3.77, 0.92], ["Se", 1.46, -0.85, -4.03], ["Se", -1.44, 2.07, -3.87], ["Se", -4.58, -0.92, 0.74], ["Se", 4.26, 1.92, 0.85], ["Ge", 0.17, -2.13, 4.32], ["Ge", -2.98, -2.69, -2.85]], "+1": [["Se", 2.58, 0.94, 0.83], ["Se", -1.47, -2.54, 0.57], ["Se", -1.5, 0.73, -2.53], ["Se", -0.82, 1.23, 2.84], ["Se", -0.86, 3.11, -0.03], ["Se", 1.68, -2.18, -1.77], ["Ge", -2.73, 2.19, -1.03], ["Se", 1.5, -2.09, 2.64], ["Se", -3.94, 0.66, 0.35], ["Se", 0.93, 2.87, 2.75], ["Ge", 0.28, -0.57, 4.06], ["Ge", 0.13, -3.85, 1.74], ["Ge", 3.53, 2.21, -0.81], ["Se", 1.87, 3.52, -1.91], ["Ge", 3.14, -0.73, -3.04], ["Ge", -2.76, -1.06, -3.46]], "0": [["Se", 2.67, 0.62, 0.76], ["Se", -1.45, 0.61, -2.55], ["Se", -1.34, -2.64, 0.59], ["Se", -0.68, 1.14, 2.83], ["Se", -0.98, 3.0, 0.09], ["Se", 1.76, -2.33, -1.74], ["Ge", -2.7, 2.03, -0.99], ["Se", 1.61, -2.24, 2.74], ["Se", -3.94, 0.45, 0.31], ["Se", 1.09, 2.75, 2.76], ["Ge", 0.37, -0.66, 4.08], ["Ge", 3.57, 2.01, -0.77], ["Se", 1.95, 3.4, -1.85], ["Ge", 0.23, -3.96, 1.8], ["Ge", 3.23, -0.89, -3.02], ["Ge", -2.67, -1.2, -3.43]], "-2": [["Se", 1.88, -1.93, -1.13], ["Se", -1.88, 1.89, -1.22], ["Se", 1.87, 1.82, 1.33], ["Se", -1.9, -1.85, 1.27], ["Ge", 2.99, -0.37, -2.34], ["Se", 1.45, 1.18, -3.35], ["Ge", -3.01, 0.3, -2.37], ["Ge", 0.29, 2.94, 2.5], ["Se", -1.48, -1.29, -3.36], ["Ge", -0.35, -3.03, 2.44], ["Se", 1.24, -1.52, 3.44], ["Se", -1.27, 1.4, 3.52], ["Se", -1.34, 4.27, 1.33], ["Se", 4.34, 1.26, -1.2], ["Se", -4.35, -1.34, -1.22], ["Se", 1.43, 4.32, -1.24]]}}}, "notes": {"on all the methods": ["Charges from +4 to −2 were calculated, in a supercell of 48 atoms whose images lie 11.6 Å apart. There, at one mean-value k-point, away from Γ, VASP relaxed 125 defect structures with PBEsol, and then, with r²SCAN+rVV10, the best at each charge that the defect held. A relaxation stops, often at its first step in the second functional, once it is predicted to gain under 4 meV more in the first or 8 meV in the second (16 after its first step), and that gain is counted. One that runs out of steps may have up to 50 meV left. The size correction (after Kumagai and Oba) uses a static permittivity of 9.4 to 10.5 by axis. Of the structures in PBEsol, 76 began from random distortions, at charges of +4, +3, +2, +1, 0, −1 and −2, and 16 of these came to no usable end. Where PBEsol left other forms near the best there, the lowest few were relaxed in r²SCAN+rVV10 too. Last, eleven in PBEsol began from the best structure of a nearby charge, which led to a lower state at a charge of +1. That stage, with its finds carried to nearby charges, lowered the first supercell's own state by 0.12 eV at +4, 0.19 eV at +1, 0.36 eV at 0 and 0.17 eV at −1. Since the first supercell's size can decide between close structures, four more of them, at charges of +3 and +2, were relaxed in r²SCAN+rVV10 in a larger one too. No clearly lower state came of that.", "Only the nearest neighbours are listed, so longer bonds may be left out.", "Every value leaves out spin–orbit coupling, which in r²SCAN+rVV10 narrows the host's gap by 0.06 eV (4%).", "The host was relaxed with its symmetry kept. On a coarser k-mesh that both codes took, VASP's gap with the supercell's PAW files differs from our DFT code's in HSE06 by +0.000 eV (+0.0%), and in DD-RSH-CAM by −0.019 eV (−0.7%).", "DD-RSH-CAM's share of exact exchange comes from the electronic permittivity in r²SCAN, and wasn't made self-consistent. Fitted to the screening in the random-phase approximation on r²SCAN's bands, its inverse range is 1.19 Å⁻¹.", "The search can still miss a lower structure. In 91 settled defects of a random sample, twelve further random starting structures at each charge that they held lowered the least energy at some Fermi level by over 0.1 eV in 11, in r²SCAN's first supercell. The median of those falls was 0.4 eV (17% of the gap), and the largest 1.9 eV. Counting unstable charges too, 27 of 424 states fell by over 0.1 eV. This record's values include no such further random structures.", "At a charge of +4, +1, 0 and −1, the search's last stage replaced its earlier state, for a gain of under 0.5 eV. That earlier state could still be the lower in a larger supercell or a hybrid.", "To scale any error here, 0.1 eV is 4.2% of this crystal's gap in HSE06. The tests and other runs of ours that the methods' notes cite mostly used earlier builds of the programs."], "on r²SCAN+rVV10": ["Aligned by the mean electrostatic potential, HSE06's valence-band top lies 0.28 eV below r²SCAN+rVV10's, and its conduction-band bottom 0.29 eV above r²SCAN+rVV10's, whose gap is 1.80 eV with the supercell's settings. Unless it is said below, a deep level stays put while those edges move, so its depth changes by that edge's shift.", "With r²SCAN+rVV10, VASP also relaxed the states that are stable or nearly so in a larger supercell, of 96 atoms whose images lie 15.1 Å apart, and corrected them likewise. That changed their energies by +0.11 eV at +4, −0.02 eV at +3, −0.10 eV at +2, +0.03 eV at +1, +0.14 eV at 0, +0.01 eV at −1, −0.05 eV at −1 with the hole trapped and −0.01 eV at −2. The results include those changes, while the structures and the relaxation that follows a capture are the first cell's. Any other charge takes the change of the nearest one that was repeated without a trapped carrier. Counting from the valence-band top, the first cell alone gave (+4/+2) at 0.00 eV; (+2/+1) at 0.22 eV; (+1/0) at 0.38 eV; (0/−2) at 1.35 eV. A still larger cell might move (+2/+1), (+1/0) and the formation energy by up to as much again, either way.", "The level (0/−2) takes more than one electron at once (negative U), and there the charge −1 lies 0.11 eV higher with its hole self-trapped (and its self-interaction taken out).", "At a charge of −2, it has 4 Se at 2.93 Å, where Ge had 4 Se at 2.37 Å. At a charge of 0, it has 6 Se at 2.85 to 3.40 Å, where Ge had 4 Se at 2.37 Å (of which 1 Se is now 4.05 Å away), and lies 2.6 Å off the site, and 3 Se atoms have moved 0.8 to 0.9 Å off their sites, and two Se have formed a bond of 2.40 Å. At a charge of +1, with one unpaired electron and 54% of the atoms' spin on two Se, it has 6 Se at 2.87 to 3.27 Å, where Ge had 4 Se at 2.37 Å (of which 1 Se is now 4.08 Å away), and lies 2.7 Å off the site, and 2 Se atoms have moved 1.0 Å off their sites, and two Se have formed a bond of 2.41 Å. At a charge of +2, it has 6 Se at 2.91 to 3.24 Å and 1 Ge at 3.47 Å, where Ge had 4 Se at 2.37 Å, and lies 2.1 Å off the site, and 2 Se atoms have moved 1.1 to 1.3 Å off their sites, and two Se have formed a bond of 2.40 Å.", "At a charge of +4 it or the atoms near it can rearrange, but the best such structure that was found misses being stable by 0.20 eV where it comes nearest: it has 7 Se at 3.00 to 3.29 Å, where Ge had 4 Se at 2.37 Å (of which 1 Se is now 4.62 Å away), and lies 2.4 Å off the site, and 2 Se atoms have moved 1.7 to 1.9 Å off their sites, and two Se have formed a bond of 2.32 Å.", "The following capture's numbers are only for information, and aren't settled, since one of its two states is never stable. At a charge of −1 the defect can capture an electron from the conduction-band bottom, which frees 1.21 eV. The atoms then move, by 8.1 amu^½ Å in mass-weighted distance, and give 0.47 eV to phonons, so the emission peaks at 0.73 eV. Of that relaxation, 0.08 eV is the correction for the cell's size, mostly for the ions' polarisation beyond it. The motion and its forces are only those within the cell. By the forces that set off that motion, the phonons' mean energy is 22 meV, and so the Huang–Rhys factor is 21. That makes the band 0.24 eV wide at half its height in the cold, and 0.38 eV at 300 K. The two states' parabolas cross 0.28 eV up, which is the classical barrier to capture without light. Any error in HSE06's gap passes into these energies. This capture is at the level (−1/−2), 1.17 eV above the valence-band top and 1.21 eV below the conduction-band bottom. That isn't among the levels above, since the state at a charge of −1 misses being stable by 0.11 eV where it comes nearest. In that state the hole traps itself. It is shared by two Se, which close from 3.70 to 3.15 Å and hold 46% and 26% of its orbital.", "At a charge of −1 and −2 at least one starting structure didn't settle, or moved atoms too far out for this cell, and is left out. At a charge of +2 even the tetrahedra far from the defect turn, though they keep their bonds, so the energy there depends more than usual on the cell's size.", "With the Fermi level at the valence-band top, the formation energy is 3.93 eV at a charge of −1. By these runs that charge is never stable.", "The supercell's shape and volume were held, and the strain around this Sr reaches its images, so the formation energies may be too high or too low.", "The size correction reaches 2.5 eV in the first supercell, so the energy at a charge of +4 and +3 is less sure. The charge +1 is stable by only 0.07 eV, which is within this method's error, so it may not be stable at all.", "The chemical potentials rest on energies at 0 K in r²SCAN+rVV10, by our DFT code, of the elements, the host and any competing phases, each relaxed within its symmetry and searched for lower magnetic states in small cells. Those phases were picked from lists of known and predicted crystals by earlier calculations and learned potentials' estimates, so one may have been missed. Unmeasured cells that seem to be only the host with a little of the guest weren't counted.", "The potentials depend on a compound of which our lists have no measured structure. If it isn't really so stable, the defect would usually cost less.", "At a charge of 0, +1 and +2 it has moved so far that it is really an interstitial beside a vacancy.", "This Sr has no valence electron left to give once the defect's charge is −2, so at 0 and +2 the further holes are on the host's atoms."], "on HSE06": ["Our DFT code then relaxed the perfect cell and eight of the defect's structures in HSE06, on the same lattice but without dispersion forces. The perfect cell's atoms moved by up to 0.02 Å, which gained 0.05 eV, and the defect's structures were given the same moves beforehand. The valence-band top and the gap of 2.44 eV are HSE06's by our DFT code for the crystal's own cell, whose atoms were relaxed likewise, but on a k-mesh and with its symmetry kept. That widened the gap by 0.07 eV.", "At each structure's end our DFT code searched for a lower electronic state, with the net spin free. The atoms were held in that search, so it can miss a state that is lower only once they have moved. For the states that count it found none more than 0.03 eV lower.", "With r²SCAN+rVV10, VASP also relaxed the states that are stable or nearly so in a larger supercell, of 96 atoms whose images lie 15.1 Å apart, and corrected them likewise. That changed their energies by +0.11 eV at +4, −0.02 eV at +3, −0.10 eV at +2, +0.03 eV at +1, +0.14 eV at 0, −0.05 eV at −1 and −0.01 eV at −2. HSE06 wasn't run in that cell, and its energies at those charges are given the same changes. A still larger cell might move a level by up to as much again, either way. Any other charge takes the change of the nearest one that was repeated without a trapped carrier. Where its own hole is spread and not trapped, that state takes the change of the one without it.", "As the Fermi level rises through the gap, the defect's charge goes from +2 to 0, then −2. (+2/0) lies 0.49 eV above the valence-band top and 1.96 eV below the conduction-band bottom. It takes more than one electron at once, but there the charge +1 lies 0.03 eV higher, so near that a negative U isn't shown. (0/−2) lies 1.42 eV above the valence-band top and 1.02 eV below the conduction-band bottom. It takes more than one electron at once (negative U), and there the charge −1 lies 0.20 eV higher.", "Counting from the valence-band top, the study from r²SCAN+rVV10's energies, in HSE06's gap of 2.38 eV on r²SCAN's structure, has (+2/+1) at 0.35 eV; (+1/0) at 0.48 eV; (0/−2) at 1.28 eV.", "At a charge of −2, it has 4 Se at 2.90 Å, where Ge had 4 Se at 2.36 Å. At a charge of 0, it has 6 Se at 2.86 to 3.43 Å, where Ge had 4 Se at 2.36 Å (of which 1 Se is now 3.99 Å away), and lies 2.5 Å off the site, and 3 Se atoms have moved 0.8 to 1.0 Å off their sites, and two Se have formed a bond of 2.37 Å. At a charge of +2, it has 6 Se at 2.88 to 3.24 Å and 1 Ge at 3.46 Å, where Ge had 4 Se at 2.36 Å, and lies 2.1 Å off the site, and 2 Se atoms have moved 1.1 to 1.4 Å off their sites, and two Se have formed a bond of 2.36 Å.", "At a charge of +4 it can rearrange, but the best such structure that was found misses being stable by 0.10 eV where it comes nearest: it has 7 Se at 3.02 to 3.25 Å, where Ge had 4 Se at 2.36 Å (of which 1 Se is now 4.61 Å away), and lies 2.4 Å off the site, and 2 Se atoms have moved 1.7 to 1.9 Å off their sites, and two Se have formed a bond of 2.31 Å.", "The defect's own relaxation in HSE06 gained 0.04 eV at +4, 0.05 eV at +3, 0.04 eV at +2, 0.06 eV at +1, 0.03 eV at 0, 0.03 eV at −1 and 0.03 eV at −2.", "The following capture's numbers are only for information, and aren't settled, since one of its two states isn't counted as stable. At a charge of −1 the defect can capture an electron from the conduction-band bottom, which frees 1.22 eV. The atoms then rearrange, by 30.4 amu^½ Å in mass-weighted distance, and give 1.20 eV to phonons, so the emission peaks at 0.01 eV. Of that relaxation, 0.15 eV is the correction for the cell's size, mostly for the ions' polarisation beyond it. The motion and its forces are only those within the cell. An atom moves by 1.5 Å or more, even to the nearest copy of the final structure. Any error in HSE06's gap passes into these energies. So this capture's relaxation may include a step from one well to another, which one pair of parabolas doesn't describe, and no phonon energy, Huang–Rhys factor, barrier or width is given. This capture is at the level (−1/−2), 1.23 eV above the valence-band top and 1.22 eV below the conduction-band bottom. That isn't among the levels above, since the state at a charge of −1 misses being stable by 0.20 eV where it comes nearest. In that state, with one unpaired electron and 83% of the atoms' spin on two Se, it has 5 Se at 2.87 to 3.06 Å and 1 Ge at 3.40 Å, where Ge had 4 Se at 2.36 Å (of which 1 Se is now 3.84 Å away), and lies 2.1 Å off the site, and 2 Se atoms have moved 0.7 to 0.9 Å off their sites.", "At a charge of −1 and −2 at least one starting structure didn't settle, or moved atoms too far out for this cell, and is left out. At a charge of +2 even the tetrahedra far from the defect turn, though they keep their bonds, so the energy there depends more than usual on the cell's size.", "HSE06 often makes so wide a gap too narrow, by a few tenths of an eV or, in the widest, by over 2 eV, so levels may lie further from one edge or both than is given, and one just inside the true gap may be missed.", "At a charge of 0 and +2 it has moved so far that it is really an interstitial beside a vacancy.", "This Sr has no valence electron left to give once the defect's charge is −2, so at 0 and +2 the further holes are on the host's atoms."], "on DD-RSH-CAM": ["Our DFT code then relaxed the perfect cell and eight of the defect's structures in DD-RSH-CAM, on the same lattice but without dispersion forces. The perfect cell's atoms moved by up to 0.02 Å, which gained 0.07 eV, and the defect's structures were given the same moves beforehand. The valence-band top and the gap of 2.85 eV are DD-RSH-CAM's by our DFT code for the crystal's own cell, whose atoms were relaxed likewise, but on a k-mesh and with its symmetry kept. That widened the gap by 0.09 eV. DD-RSH-CAM's share of exact exchange falls from 100% at short range to 14% at long range, which is the inverse of the crystal's electronic permittivity, and is half way between at 0.4 Å.", "At each structure's end our DFT code searched for a lower electronic state, with the net spin free. The atoms were held in that search, so it can miss a state that is lower only once they have moved. For the states that count it found none more than 0.03 eV lower.", "With r²SCAN+rVV10, VASP also relaxed the states that are stable or nearly so in a larger supercell, of 96 atoms whose images lie 15.1 Å apart, and corrected them likewise. That changed their energies by +0.11 eV at +4, −0.02 eV at +3, −0.10 eV at +2, +0.03 eV at +1, +0.14 eV at 0, −0.05 eV at −1 and −0.01 eV at −2. DD-RSH-CAM wasn't run in that cell, and its energies at those charges are given the same changes. A still larger cell might move a level by up to as much again, either way. Any other charge takes the change of the nearest one that was repeated without a trapped carrier. Where its own hole is spread and not trapped, that state takes the change of the one without it.", "As the Fermi level rises through the gap, the defect's charge goes from +4 to +2, then 0, then −2. (+4/+2) lies 0.14 eV above the valence-band top and 2.71 eV below the conduction-band bottom. It takes more than one electron at once, but there the charge +3 lies 0.05 eV higher, so near that a negative U isn't shown. (+2/0) lies 0.67 eV above the valence-band top and 2.18 eV below the conduction-band bottom. It takes more than one electron at once, but there the charge +1 lies 0.02 eV higher, so near that a negative U isn't shown. (0/−2) lies 1.63 eV above the valence-band top and 1.22 eV below the conduction-band bottom. It takes more than one electron at once (negative U), and there the charge −1 lies 0.20 eV higher.", "Counting from the valence-band top, the study from r²SCAN+rVV10's energies, in HSE06's gap of 2.4 eV, has (+2/+1) at 0.35 eV; (+1/0) at 0.48 eV; (0/−2) at 1.28 eV. That puts (+2/+1) 2.03 eV, (+1/0) 1.89 eV and (0/−2) 1.10 eV below HSE06's conduction-band bottom.", "At a charge of −2, it has 4 Se at 2.90 Å, where Ge had 4 Se at 2.36 Å. At a charge of 0, it has 6 Se at 2.83 to 3.43 Å, where Ge had 4 Se at 2.36 Å (of which 1 Se is now 3.99 Å away), and lies 2.5 Å off the site, and 3 Se atoms have moved 0.8 to 1.0 Å off their sites, and two Se have formed a bond of 2.36 Å. At a charge of +2, it has 6 Se at 2.89 to 3.23 Å and 1 Ge at 3.47 Å, where Ge had 4 Se at 2.36 Å, and lies 2.1 Å off the site, and 2 Se atoms have moved 1.1 to 1.3 Å off their sites, and two Se have formed a bond of 2.36 Å. At a charge of +4, it has 7 Se at 3.03 to 3.25 Å, where Ge had 4 Se at 2.36 Å (of which 1 Se is now 4.61 Å away), and lies 2.4 Å off the site, and 2 Se atoms have moved 1.7 to 1.9 Å off their sites, and two Se have formed a bond of 2.31 Å.", "The defect's own relaxation in DD-RSH-CAM gained 0.04 eV at +4, 0.05 eV at +3, 0.05 eV at +2, 0.07 eV at +1, 0.02 eV at 0, 0.03 eV at −1 and 0.03 eV at −2.", "The following capture's numbers are only for information, and aren't settled, since one of its two states isn't counted as stable. At a charge of −1 the defect can capture an electron from the conduction-band bottom, which frees 1.42 eV. The atoms then rearrange, by 30.2 amu^½ Å in mass-weighted distance, and give 1.25 eV to phonons, so the emission peaks at 0.17 eV. Of that relaxation, 0.15 eV is the correction for the cell's size, mostly for the ions' polarisation beyond it. The motion and its forces are only those within the cell. An atom moves by 1.5 Å or more, even to the nearest copy of the final structure. Any error in DD-RSH-CAM's gap passes into these energies. So this capture's relaxation may include a step from one well to another, which one pair of parabolas doesn't describe, and no phonon energy, Huang–Rhys factor, barrier or width is given. This capture is at the level (−1/−2), 1.43 eV above the valence-band top and 1.42 eV below the conduction-band bottom. That isn't among the levels above, since the state at a charge of −1 misses being stable by 0.20 eV where it comes nearest. In that state, with one unpaired electron and 84% of the atoms' spin on two Se, it has 5 Se at 2.85 to 3.06 Å and 1 Ge at 3.40 Å, where Ge had 4 Se at 2.36 Å (of which 1 Se is now 3.83 Å away), and lies 2.1 Å off the site, and 2 Se atoms have moved 0.7 to 0.8 Å off their sites.", "At a charge of −1 and −2 at least one starting structure didn't settle, or moved atoms too far out for this cell, and is left out. At a charge of +2 even the tetrahedra far from the defect turn, though they keep their bonds, so the energy there depends more than usual on the cell's size. That near the valence-band top, and at so high a charge, (+4/+2) may not lie in the gap at all, given the error of the correction for the cell's size.", "At a charge of 0, +2 and +4 it has moved so far that it is really an interstitial beside a vacancy.", "This Sr has no valence electron left to give once the defect's charge is −2, so at 0, +2 and +4 the further holes are on the host's atoms."]}, "run_times": ["HSE06 single point, with a search for lower states, in our DFT code, 2 runs (48 atoms): 146 to 162 s each on 8 vCPUs (AMD EPYC, Intel Xeon).", "HSE06 relaxation, with a search for lower states, in our DFT code, 9 runs (48 atoms): 101 to 2,984 s each on 8 vCPUs (AMD EPYC, Intel Xeon).", "HSE06 band edges of the host in our DFT code (6 atoms): 10 s on 16 vCPUs (AMD EPYC).", "HSE06 relaxation of the host's own cell in our DFT code (6 atoms): 11 s on 8 vCPUs (AMD EPYC).", "HSE06 band edges of the host in our DFT code (6 atoms): 81 s on 8 vCPUs (Intel Xeon).", "DD-RSH-CAM single point, with a search for lower states, in our DFT code, 2 runs (48 atoms): 195 to 196 s each on 8 vCPUs (AMD EPYC, Intel Xeon).", "DD-RSH-CAM relaxation, with a search for lower states, in our DFT code, 9 runs (48 atoms): 168 to 1,611 s each on 8 vCPUs (AMD EPYC, Intel Xeon).", "DD-RSH-CAM band edges of the host in our DFT code (6 atoms): 13 s on 16 vCPUs (AMD EPYC).", "DD-RSH-CAM relaxation of the host's own cell in our DFT code (6 atoms): 17 s on 8 vCPUs (AMD EPYC).", "DD-RSH-CAM band edges of the host in our DFT code (6 atoms): 32 s on 8 vCPUs (Intel Xeon).", "HSE06 single point of a reference in our DFT code, 2 runs (1 to 2 atoms): 14 to 16 s each on 8 vCPUs (AMD EPYC, Intel Xeon).", "r²SCAN+rVV10 single point, with a search for lower states, in our DFT code, 5 runs (48 atoms): 45 to 171 s each on 8 vCPUs (AMD EPYC, Intel Xeon).", "r²SCAN+rVV10 single point of a reference in our DFT code, 2 runs (1 to 2 atoms): 3 to 8 s each on 8 vCPUs (AMD EPYC, Intel Xeon).", "G₀W₀ of the host in our DFT code (6 atoms): 13 s on 16 vCPUs (AMD EPYC).", "G₀W₀ of a doped supercell in our DFT code, 3 runs (48 atoms): 62 to 178 s each on 16 vCPUs (AMD EPYC, Intel Xeon)."]}